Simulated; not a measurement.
{"formula": "Zr3O3N2", "space_group": "Cmcm", "property": "electronic permittivity and Born charges", "method": {"name": "HSE06 perturbation theory, with the ions held, on the structure from r²SCAN", "program": "dft", "known_error": "In our tests of HSE06 on 19 crystals without moments, the electronic permittivity was typically 2% from the measured one, and at worst 35% too low."}, "notes": ["Those differ slightly, which adds to the error of any difference between the runs, and can by itself fail a check.", "The indices and the reflectance, at normal incidence, hold well below the gap and above the vibrations, and the polarisability is by Clausius and Mossotti's relation. A single permittivity is a mean over directions, and the single index and the reflectance follow from the mean electronic permittivity. The principal indices are listed lowest first, and the birefringence is their spread.", "Tensors have x along a and y in the plane of a and b, and a Born tensor is that of the atom at its site's listed position, with a row for each direction of the field. An element's sites are numbered in the structure's order.", "The structure's stability wasn't tested in HSE06.", "The remaining notes are on the crystal's structure and ground state.", "The gap in r²SCAN is typically 20 to 30% too narrow, by our tests."], "caution": "Some of these results are doubtful; see the notes after them.", "structure": {"cell": {"a": 4.048, "b": 10.643, "c": 10.646}, "sites": [["Zr", "4c", 0, 0.1909, 0.25], ["Zr", "8f", 0, 0.1434, 0.5577], ["O", "4c", 0, 0.753, 0.25], ["O", "8f", 0, 0.0436, 0.1156], ["N", "8f", 0, 0.2987, 0.0789]], "relaxed_in": "r²SCAN", "starting_structure": "a calculated one from the Materials Project"}, "values": {"electronic_permittivity": 4.98, "refractive_index": 2.23, "principal_refractive_indices": [2.131, 2.218, 2.341], "birefringence": 0.21, "reflectance_below_the_gap": 0.145, "electronic_polarisability_Å3_per_formula_unit": 15.6, "electronic_permittivity_tensor": [[5.48, 0, 0], [0, 4.54, 0], [0, 0, 4.92]], "born_charges_e": [{"site": "Zr1", "mean": 5.23, "tensor": [[4.47, 0, 0], [0, 4.07, 0], [0, 0, 7.15]]}, {"site": "Zr2", "mean": 4.94, "tensor": [[5.6, 0, 0], [0, 5.07, 0.12], [0, -0.24, 4.13]]}, {"site": "O1", "mean": -2.71, "tensor": [[-3.88, 0, 0], [0, -1.29, 0], [0, 0, -2.96]]}, {"site": "O2", "mean": -2.69, "tensor": [[-0.96, 0, 0], [0, -4.13, -0.43], [0, -0.92, -2.99]]}, {"site": "N", "mean": -3.5, "tensor": [[-4.94, 0, 0], [0, -2.33, 0.17], [0, 0.15, -3.24]]}]}, "ground_state": {"method": "r²SCAN", "program": "dft", "energy_above_hull_meV_per_atom": 7, "magnetic_order": "none"}, "notes_on_the_results": {"notes": ["The field's k-mesh was a little too coarse. So HSE06's response is corrected by two thirds of the change that r²SCAN shows from that mesh to a converged one, since HSE06's electronic permittivity changed by about that share in our tests. Uncorrected, the mean electronic permittivity is 4.90."]}, "run_times": {"this_property": ["HSE06 single point (16 atoms, 12 k-points): 9 s on 16 vCPUs (AMD EPYC).", "HSE06 DFPT permittivity and Born charges with their ground state (16 atoms, 12 k-points): 6.5 min on 16 vCPUs (AMD EPYC).", "r²SCAN DFPT permittivity and Born charges with their ground state (16 atoms, 12 k-points): 2.0 min on 4 vCPUs (AMD EPYC).", "r²SCAN DFPT permittivity and Born charges with their ground state (16 atoms, 48 k-points, further k-points of its own for the field's response): 24 s on 16 vCPUs (AMD EPYC).", "Together these used 2.0 vCPU-hours."]}}